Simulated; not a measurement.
{"defect": "a vacancy of O", "passivant": "NH", "place": "0.9 Å into the amorphous SiO₂ from interface 1, the Si face, (0001), of 4H-SiC under SiO₂", "stack": "SiO₂ on the polar faces of 4H-SiC", "series": ["the passivants of one O vacancy (at O253, a vacancy of O) in a stack of SiO₂ on the polar faces of 4H-SiC, by the passivant", "NH at the O vacancy of amorphous SiO₂ in a stack of SiO₂ on the polar faces of 4H-SiC, by its depth at interface 1, the Si face, (0001), of 4H-SiC under SiO₂"], "model": "The clean cell has 282 atoms and is 11.1 × 11.1 Å in the plane. It repeats 15 Å of 4H-SiC and 11 Å of amorphous SiO₂, with no vacuum. In the plane the 4H-SiC has r²SCAN's lattice constant (a = 3.078 Å). The film is one small, fully bonded network of about 2.2 g/cm³, which stands in for the glass. Interface 1 has 11 Si–O bonds to the film, with one C adatom on three Si. Interface 2 has eight C–Si and three C–O bonds to the film. The cell is one of 48 networks that were annealed by switching bonds under a model of springs, with eight H atoms on chosen sorts of site. The learned potential PET-MAD relaxed the lowest, and r²SCAN chose among eight for a low energy, a clean gap, a small field in the channel and a usual density. The cell was aged until 47 anneals and pushes with PET-MAD proposed nothing that r²SCAN put 0.01 eV lower. r²SCAN then relaxed its atoms and its period. A real interface has many local structures, and this is only one.", "method": "Plane-wave PAW DFT in our DFT code, with waves that fade out about a cutoff of 510 eV and end at 561, the one k-point (¼, ¼, ¼) and 0.01 eV of Gaussian smearing. The meta-GGA r²SCAN and the screened hybrid HSE06 each relaxed all the atoms, at a fixed lattice. The learned potential PET-MAD, which knows no charge, relaxed 48 starts of the bare defect and 80 with the passivant, and proposed their forms. Rough neutral single points, and then the relaxed states' orbitals, suggested which charges could be stable with the Fermi level between about -1.6 and 4.7 eV on HSE06's scale below. No charge past ±4 was tried, nor past ±2 in a cell that differs from the clean one only by an O atom or an added H. r²SCAN relaxed the likeliest forms, and any that were built by rule, with the charge +2, +1, 0, −1 or −2 when bare and +2, +1 or 0 with the passivant. In each charge that the bare defect or the passivated one held, it also relaxed any new form among the lowest two that another learned potential found from those forms and 32 or more distortions. For the bare and the passivated defect that search had two rounds, whose starts and forms are counted together, repeats included. The second had more and other distortions, and handed up to twice as many forms to r²SCAN. HSE06 relaxed the lowest of them, and further starts. Each charge's lowest state was then solved again with a free spin and a search for lower electronic states. A charge counts only if it stays at the defect, and its periodic images are removed by this study's own solution of Komsa and Pasquarello's model for layered dielectrics. The single points are only of the charges that HSE06 holds. So small a cell can't show a shallow level. A layer's band edges are calculated apart, in the same functional on a k-mesh, and lined up by the potential at its inner atoms. They are the bulk material's, and lack a thin layer's confinement, though a monolayer's are those of the lone sheet. A crystal's have r²SCAN's shift from spin–orbit coupling, which nothing else has, and a glass's lie in the tails of its bands. No energy has vibrations or temperature.", "known_errors": "Against 10 measured activation energies of H₂'s reaction with dangling bonds and of the H's loss, with zero-point terms, HSE06 was 0.35 eV off on average (16% of their size). That missed our marks, but beat predicting no change between like cases. The others' mean misses were: HISS 0.36 eV (17%), r²SCAN 0.39 eV (18%). At the Si and Ge of a channel, its barriers counted from H₂ in the gas were on average 0.33 eV too low (21%), and its energies to free an H atom 0.48 eV too high (18%). Some of the measured barriers count from H₂ dissolved in the oxide, which could move that first error by 0.1 eV (6%) either way. Those are all in Si, SiGe, SiC or SiO₂, and no other material's, passivant's or step's energy was checked. r²SCAN's anharmonic X–H stretches were on average 2.6% from 12 measured ones, some of them on free surfaces. That failed our check, as it did no better between like cases than predicting no change. Against 10 measured levels of dangling bonds at Si and SiC under SiO₂, HSE06 was 0.58 eV off on average (28% of the gap). That failed our check, as it did no better between like cases than predicting no change. On Si its +1/0 levels were on average 0.31 eV too low (28%), and its 0/−1 levels 0.13 eV too high (12%). On SiC those of a C adatom over a second-layer C, which may not be the measured centre, were 2.01 eV too high (62%). On the hollow site, which was tried afterwards, its +1/0 level was 0.43 eV too low (13%), and its 0/−1 level 0.92 eV too high (28%). Against 46 measured levels of main-group defects in bulk crystals, placed in the middle of such stacks' channels, HSE06 gave a value for 43, and was 0.13 eV off on average (7% of the gap). That missed our marks, but beat predicting no change between like cases. Against 24 measured levels of transition metals placed likewise, HSE06 was 0.18 eV off on average (13% of the gap). That passed our check. Against 9 measured levels in insulators, which are less surely assigned, HSE06 gave a value for 7, and was 0.54 eV off on average (8% of the insulator's calculated gap), mostly too low. That missed our marks, but beat predicting no change between like cases. Against 36 measured valence offsets at insulators, HSE06 was 0.73 eV off on average (36% of their size), mostly too low. That missed our marks, but beat predicting no change between like cases. HSE06's isotropic hyperfine couplings were a median of 22% from 9 measured ones. That missed our marks, but beat predicting no change between like cases. This stack's HSE06 barrier for holes from 4H-SiC into amorphous SiO₂, at its (0001) face, is 0.64 eV (23%) under the median of 4 laboratories' measurements, which span 1.1 eV. This stack's HSE06 barrier for electrons from the valence edge of 4H-SiC into amorphous SiO₂, at its (0001) face, is 0.72 eV (12%) under one laboratory's measurement. A 4×4 k-mesh moved r²SCAN's formation energies of seven defects by up to 0.03 eV (about 1%) in a stack on Si that is 12 Å wide, and a Si vacancy's by 0.18 eV (about 5%) in one of 11 Å. The search for forms had one round unless the method says two, and it can miss a lower one, above all in a glass. After one round, a harder search put some charge over 0.1 eV lower in r²SCAN in 18 of 70 random defects, by 0.55 eV on average (19% of those formation energies) and up to 1.3. After two, a third round did so in 8 of 50 others, by 0.47 eV on average (23% of those formation energies) and up to 1.0. A state with fewer than two unpaired electrons had our DFT code's light search for lower electronic states, and its standard one lowered none of 180 such states. In 139 defects, VASP's r²SCAN levels on the same structures differed by 0.02 eV on average (0.8% of the first layer's HSE06 gap). In 73 cases drawn at random, a wider search from another seed found a passivated form over 0.1 eV lower in r²SCAN for 21, by up to 3.44 eV (74% of its binding energy). In 69 cases, VASP's r²SCAN binding energy on the same structures differed by 0.03 eV on average (0.5%).", "notes": ["Bare: The defect may have further levels in its own layer's wider gap, since a charge whose orbital lies in the bands of 4H-SiC can't be kept on it here.", "Bare: At a level outside the gap of 4H-SiC, one of the two charges would in time give its carrier to those bands. It stays at the defect here, since this thin cell's gap is wider or its own atoms hold it.", "With the passivant: None of the other charges that were tried gave HSE06 a deep level in that range. This cell can't show a shallow level.", "With the passivant: The defect may have further levels in its own layer's wider gap, since a charge whose orbital lies in the bands of 4H-SiC can't be kept on it here."], "conventions": "Edges, levels and orbitals count from each functional's own valence edge of 4H-SiC, where that layer comes nearest to the bare defect. A built-in field makes that edge vary with depth, which moves any energy that changes the charge. A binding energy is what it takes to remove the passivant, and a reaction energy is negative where passivation gives energy off. An energy at an edge or at mid-gap has the Fermi level there in 4H-SiC, and each defect in its lowest held charge. Atoms keep their numbers in the clean stack, added ones follow those, and z runs across the layers. Each near atom is at its periodic image nearest the defect, so a bond may cross the cell's edge. An IAO charge is an atom's charge in our DFT code's intrinsic atomic orbitals.", "band_edges_eV": {"HSE06": {"4H-SiC": {"valence": 0.0, "conduction": 3.13}, "amorphous SiO₂": {"valence": -2.22, "conduction": 5.25}}, "HISS": {"4H-SiC": {"valence": 0.0, "conduction": 3.67}, "amorphous SiO₂": {"valence": -2.59, "conduction": 5.95}}, "TASK": {"4H-SiC": {"valence": 0.0, "conduction": 2.96}, "amorphous SiO₂": {"valence": -2.06, "conduction": 6.44}}, "r²SCAN": {"4H-SiC": {"valence": 0.0, "conduction": 2.6}, "amorphous SiO₂": {"valence": -1.8, "conduction": 4.56}}, "G₀W₀ from HSE06, in the bulk crystal, on HSE06's scale, with no like correction to the defect's levels": {"known_error": "G₀W₀'s edges aren't shown to be better than the hybrids'. It has no vertex terms or vibrations, its gap of Si is 1.41 eV, or 26% over the 1.12 measured at room temperature, and a start from r²SCAN made seven crystals' gaps 6 to 15% narrower.", "4H-SiC": {"valence": -0.68, "conduction": 3.01}}}, "binding_energy_eV": {"against a free NH radical": {"with both in charge 0": {"HSE06": 6.08, "HISS": 6.29, "r²SCAN": 6.16}, "at the valence edge": {"HSE06": 5.38, "HISS": 4.94, "r²SCAN": 6.16}, "at mid-gap": {"HSE06": 6.08, "HISS": 6.29, "r²SCAN": 6.16}, "at the conduction edge": {"HSE06": 6.08, "HISS": 6.29, "r²SCAN": 6.16}}}, "reaction_energy_at_mid-gap_eV": {"exchanging atoms with N₂ molecules and H₂ molecules": {"HSE06": -2.61, "HISS": -2.99, "r²SCAN": -2.7}, "from NH₃, giving off H₂": {"HSE06": -1.5, "HISS": -1.76, "r²SCAN": -1.71}}, "effect on the gap of 4H-SiC": {"bare, it has a deep level in the gap; with the passivant, it is neutral across the gap": ["HSE06", "HISS"], "bare, it is neutral across the gap; with the passivant, it is neutral across the gap": ["r²SCAN"]}, "lowest_held_charges_as_the_Fermi_level_rises_through_that_gap": {"bare": {"HSE06": ["+2", "0"], "HISS": ["+2", "0"], "TASK": ["0"], "r²SCAN": ["0"]}, "passivated": {"HSE06": ["0"], "HISS": ["0"], "r²SCAN": ["0"]}}, "charge_transition_levels_eV": {"bare": {"+2/+1, which are never the lowest together in HSE06": {"HSE06": 0.94, "HISS": 1.29, "TASK": 0.19, "r²SCAN": 0.31}, "+2/0": {"HSE06": 0.35, "HISS": 0.67, "TASK": -0.18, "r²SCAN": -0.13}, "+1/0, which are never the lowest together in HSE06": {"HSE06": -0.25, "HISS": 0.06, "TASK": -0.55, "r²SCAN": -0.57}}, "passivated": "No deep level was found."}, "agreement_of_the_functionals": {"spread_of_the_binding_energy_at_mid-gap": "0.21 eV, or 3% of HSE06's binding energy", "all_give_the_reaction_with_the_elements_one_sign": true, "all_give_one_effect_on_the_gap": false}, "bare_at_mid-gap_in_HSE06": [{"charge": "0", "net_spin_moment_mu_B": 0, "atoms": [{"atom": "Si215", "bonds_angstrom": {"O278": 1.633, "O250": 1.647, "O232": 1.651, "Si169": 2.61}, "bond_angles_degrees": [104.5, 105.6, 106.5, 109.6, 111.3, 119.0], "iao_charge": 1.41, "iao_charge_in_the_clean_stack": 1.83}, {"atom": "Si169", "bonds_angstrom": {"C157": 1.93, "C162": 1.932, "C164": 1.94, "Si215": 2.61}, "bond_angles_degrees": [104.5, 106.1, 107.0, 109.1, 112.7, 117.1], "iao_charge": 0.72, "iao_charge_in_the_clean_stack": 1.29}], "distances_across_the_defect_angstrom": {"Si215–Si169": 2.61}, "new_bonds_angstrom": {"Si169–Si215": 2.61}, "largest_move_of_a_host_atom_angstrom": {"within 5 Å": 0.38, "beyond": 0.2}, "included_correction_for_periodic_images_eV": 0.0}], "passivated_in_HSE06": [{"charge": "0", "net_spin_moment_mu_B": 0, "atoms": [{"atom": "N283", "bonds_angstrom": {"H284": 1.016, "Si215": 1.683, "Si169": 1.705}, "bond_angles_degrees": [102.3, 106.4, 150.2], "iao_charge": -1.05}, {"atom": "H284", "bonds_angstrom": {"N283": 1.016}, "iao_charge": 0.32}], "new_bonds_angstrom": {"Si169–N283": 1.7, "Si215–N283": 1.68, "N283–H284": 1.02}, "largest_move_of_a_host_atom_angstrom": {"within 5 Å": 0.17, "beyond": 0.06}, "included_correction_for_periodic_images_eV": 0.0, "near_atoms_angstrom": {"N283": [0.5, 0.1, -0.05], "H284": [-0.5, -0.1, 0.05], "Si215": [0.94, 0.48, 1.53], "Si169": [0.83, 0.13, -1.72], "O238": [-2.37, 0.7, -0.12], "O232": [-0.38, 1.19, 2.19], "C162": [-0.9, -0.41, -2.32], "O250": [1.26, -0.93, 2.3], "O241": [-1.58, -2.43, -0.05], "Si167": [-2.17, 0.85, -1.76], "Si174": [-1.35, -2.18, -1.68], "O278": [2.19, 1.49, 1.6], "C157": [1.3, 1.88, -2.31], "O230": [0.19, 3.33, -0.1], "C164": [2.12, -1.11, -2.36], "O222": [2.09, -2.83, -0.1], "Si170": [0.03, 3.11, -1.72], "Si219": [-3.8, 0.24, 0.52], "O234": [3.83, -0.87, -0.13]}}], "hydrogen's_vibrations_in_r²SCAN": {"charge": "0", "stretches_with_only_that_bond's_atoms_moving_per_cm": [{"bond": "N283–H284", "length_angstrom": 1.017, "with_H": {"harmonic": 3460, "anharmonic_fundamental": 3302}, "with_D": {"harmonic": 2528, "anharmonic_fundamental": 2444}}]}, "higher_forms_with_the_passivant": {"charge 0": {"r²SCAN": [{"eV_higher": 0.04, "net_spin_moment_mu_B": 0, "new_bonds_angstrom": {"Si169–N283": 1.7, "Si215–N283": 1.68, "N283–H284": 1.02}}, {"eV_higher": 2.03, "net_spin_moment_mu_B": 0, "new_bonds_angstrom": {"Si169–N283": 1.62, "Si215–N283": 1.59, "O250–H284": 1.0}}]}}, "charges_tried_and_not_held_with_the_passivant": {"r²SCAN": {"+2": "a hole lay in the stack's own filled states, wholly or in part"}}, "run_times": ["r²SCAN relaxation in our DFT code, 15 runs (281 to 282 atoms): 48 to 251 s each on 16 vCPUs (AMD EPYC, Intel Xeon).", "search of the defect's forms with the learned potential PET-MAD, 5 runs (281 to 283 atoms): 362 to 959 s each on 16 vCPUs (AMD EPYC, Intel Xeon).", "r²SCAN single point with a search for lower states in our DFT code, 4 runs (281 to 282 atoms): 100 to 334 s each on 16 vCPUs (AMD EPYC, Intel Xeon).", "r²SCAN rough single points on the proposed forms in our DFT code, 13 runs (281 to 283 atoms): 59 to 210 s each on 16 vCPUs (AMD EPYC, AMD EPYC 9755, Intel Xeon).", "relaxations with a learned potential, and not DFT, 11 runs (281 to 283 atoms): 6 to 34 s each on one shared H100.", "HSE06 relaxation in our DFT code (282 atoms): 221 s on 16 vCPUs (AMD EPYC).", "HSE06 single point with a search for lower states in our DFT code, 4 runs (281 to 282 atoms): 27 to 32 s each on one H200.", "HSE06 relaxation in our DFT code, 3 runs (281 atoms): 19 to 22 s each on one H200.", "HISS single point with a search for lower states in our DFT code, 4 runs (281 to 282 atoms): 42 to 61 s each on one H200.", "TASK single point with a search for lower states in our DFT code, 4 runs (281 to 282 atoms): 84 to 176 s each on 16 vCPUs (AMD EPYC, Intel Xeon).", "r²SCAN relaxation in our DFT code, 23 runs (283 atoms): 11 to 27 s each on one H100.", "r²SCAN single point with a search for lower states in our DFT code, 2 runs (283 atoms): 13 to 14 s each on one H100.", "HSE06 relaxation in our DFT code, 2 runs (283 atoms): 16 to 24 s each on one H100.", "HSE06 single point with a search for lower states in our DFT code (283 atoms): 30 s on one H100.", "HISS single point with a search for lower states in our DFT code (283 atoms): 45 s on one H100.", "r²SCAN displacements of hydrogen in our DFT code (283 atoms): 282 s on 16 vCPUs (Intel Xeon 6975P-C)."]}